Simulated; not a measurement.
{"formula": "K2Ga2As2O7", "space_group": "Imm2", "property": "effective masses", "method": {"name": "r²SCAN without spin–orbit coupling or phonons, as the bare bands' conductivity masses, averaged over each edge's carriers at 300 K", "program": "The DFT code and BoltzTraP2 26.3.1", "known_error": "In our tests against HSE06 with spin–orbit coupling, r²SCAN's mean masses were 8% off for the electrons of 12 semiconductors and 13% off for the holes of nine, which were mostly too light."}, "notes": ["A carrier's mass is the harmonic mean over directions.", "The distance to the next band is the least at one k-point, among the states within 0.1 eV of the edge.", "Values are capped at 50 mₑ. A heavier mass is only rough, and the interpolation's noise can make it far too light.", "Coordinates of k are in the reciprocal axes of the conventional cell.", "The remaining notes are on the crystal's structure and ground state.", "The gap in r²SCAN is typically 20 to 30% too narrow, by our tests."], "values": {"electron_mass_mₑ": 1.8, "electron_masses_by_direction_mₑ": {"along b": 0.95, "along a": 2.3, "along c": 6.5}, "electron_density_of_states_mass_mₑ": 2.7, "effective_density_of_conduction_states_at_300_K_per_cm3": 1.1e+20, "conduction_bottom_at": "zone-boundary point k = (0, 1, 0)", "distance_to_the_next_conduction_band_eV": 0.88, "hole_mass_mₑ": 2.2, "hole_masses_by_direction_mₑ": {"along b": 0.84, "along a": 6.0, "along c": "over 50"}, "hole_density_of_states_mass_mₑ": 7.3, "effective_density_of_valence_states_at_300_K_per_cm3": 4.9e+20, "valence_top_at": "zone-boundary point k = (0.5, 0, 0.5)", "distance_to_the_next_valence_band_eV": 0.55}, "structure": {"cell": {"a": 5.494, "b": 9.466, "c": 8.992}, "sites": [["K", "2a", 0, 0, 0], ["K", "2b", 0, 0.5, 0.1818], ["Ga", "4d", 0, 0.1698, 0.3979], ["As", "4d", 0, 0.2842, 0.7324], ["O", "2a", 0, 0, 0.3046], ["O", "4d", 0, 0.1474, 0.6004], ["O", "8e", 0.2406, 0.2156, 0.8436]], "relaxed_in": "r²SCAN", "starting_structure": "a calculated one, made by putting other elements into a structure from the Materials Project or the Crystallography Open Database and relaxing it with the learned potential PET-OMat"}, "ground_state": {"method": "r²SCAN", "program": "dft", "energy_above_hull_meV_per_atom": 23, "magnetic_order": "none"}, "notes_on_the_results": {"notes": ["Holes, whose edge lies at the zone-boundary point k = (0.5, 0, 0.5): 0.84 mₑ along b, 6.01 along a and 110 along c, with a harmonic mean of 2.20. Their density-of-states mass, with all bands and valleys, is 7.26 mₑ. At the edge's own wavevector, the next band lies 0.73 eV lower. Among the states within 0.1 eV of the edge, that vertical distance falls to about 0.55 eV.", "The remaining notes are on the crystal's structure and ground state.", "The crystal lies 23 meV per atom above another structure of this formula, one built by analogy with a form of K₂Ga₂Sb₂O₇, in space group P-3m1."]}, "run_times": {"this_property": ["r²SCAN single point with band energies, 2 runs (13 atoms, 45 k-points): 13 s (bands at 2 k-points) and 26 s (bands at 51 k-points) on 4 vCPUs (Intel Xeon).", "r²SCAN single point with band energies, 4 runs (13 atoms, 45 k-points): from 15 s (bands at 286 k-points) to 45 s (bands at 320 k-points) on 16 vCPUs (Intel Xeon), summing to 1.7 min.", "BoltzTraP2, band interpolation and Boltzmann transport (13 atoms, 3 bands, 547 irreducible k-points): 6 s on 4 vCPUs (AMD EPYC).", "Together these used 30 vCPU-minutes."]}}